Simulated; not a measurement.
{"formula": "BaInAlF6", "space_group": "P3m1", "property": "surface energy and band edges", "of": {"face": "(1 0 -1 0)", "terminations": ["In, with F at 0.09 Å beneath it as cut", "Ba, with F at 0.14 Å beneath it as cut"]}, "method": {"name": "r²SCAN on a slab", "program": "dft"}, "notes": ["The cut breaks 15.0 Ba–F (2.77 to 3.09 Å) and 11.2 In–F (2.68 to 2.82 Å) bonds per nm², for the two new faces together.", "The slab's two sides differ, so its energy and stress are their means, and any pair of numbers is in the order of the terminations.", "The slab is bare and stoichiometric. A learned potential (PET-OMat) chose its cut.", "The remaining notes are on the crystal's structure and ground state.", "The gap of a halide in r²SCAN is typically 25 to 35% too narrow, by our tests."], "caution": "Some of these results are doubtful; see the notes after them.", "structure": {"cell": {"a": 5.639, "c": 4.739}, "sites": [["Ba", "1a", 0, 0, 0], ["In", "1b", "1/3", "2/3", 0.4555], ["Al", "1c", "2/3", "1/3", 0.6624], ["F", "3d", 0.514, 0.486, 0.8815], ["F", "3d", 0.8236, 0.1764, 0.4579]], "relaxed_in": "r²SCAN", "starting_structure": "a calculated one from the Alexandria database", "slab": {"atoms": 45, "thickness_A": 24.4, "surface_cell": {"a": 4.74, "b": 5.64, "gamma": 90.0}}}, "values": {"mean_surface_energy_J_per_m2": null, "ionisation_energy_eV": null, "electron_affinity_eV": null}, "ground_state": {"method": "r²SCAN", "program": "dft", "energy_above_hull_meV_per_atom": 50, "magnetic_order": "none"}, "notes_on_the_results": {"notes": ["Those differ slightly, which adds to the error of any difference between the runs, and can by itself fail a check.", "As cut, the slab has an electric field inside, from a polar cut or from charge that passes between its sides, and it wasn't relaxed. Another termination of this face needn't have one. Such a field tilts a slab's levels, and makes its energy depend on its thickness. So its figures are unreliable, and none is given as a value."], "on_the_method": {"known_error": "None applies, since it gives no value."}}, "run_times": {"this_property": ["The learned potential PET-OMat, first guess at the structure, which DFT may not use (9 atoms): 11 s on 4 vCPUs (AMD EPYC).", "The learned potential PET-OMat, screening and relaxations of candidate slabs, 5 runs (at most 128 atoms): from 71 s (1 face) to 6.4 min (12 faces) on 16 vCPUs, summing to 13 min.", "r²SCAN single point, 10 runs: from 24 s (54 atoms, 16 k-points, cell with vacuum) to 3.5 min (54 atoms, 100 k-points, cell with vacuum) on 16 vCPUs, summing to 12 min.", "r²SCAN single point, 6 runs: from 12 s (9 atoms, 135 k-points) to 42 s (36 atoms, 6 k-points, cell with vacuum) on 4 vCPUs (Intel Xeon), summing to 2.0 min.", "r²SCAN single point, 2 runs (45 atoms, cell with vacuum): 78 s (20 k-points) and 8.6 min (120 k-points) on 16 vCPUs (Intel Xeon).", "r²SCAN relaxation in a fixed cell, 2 runs (8 k-points, cell with vacuum): 21 s (36 atoms, 6 steps) and 51 s (54 atoms, 8 steps) on 16 vCPUs (Intel Xeon).", "r²SCAN single point with band energies (54 atoms, 15 k-points, bands at 22 k-points, cell with vacuum): 80 s on 16 vCPUs (Intel Xeon).", "r²SCAN single point with band energies, 2 runs (9 atoms, bands at 1 k-point): 7 s (48 k-points) and 8 s (80 k-points) on 4 vCPUs (Intel Xeon).", "HSE06 single point with band energies (9 atoms, 48 k-points, bands at 1 k-point): 14 s on 16 vCPUs (AMD EPYC).", "HSE06 single point (36 atoms, 6 k-points, cell with vacuum): 38 s on 16 vCPUs (AMD EPYC).", "Together these used 10 vCPU-hours.", "These runs were for 7 cuts of its faces together."]}}